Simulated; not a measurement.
{"formula": "BaB2S6", "space_group": "Cmce", "property": "relaxed structure and formation energy", "method": {"name": "r²SCAN", "program": "dft", "known_error": "On compounds other than oxides and halides in our tests, it missed measured formation enthalpies by 0.06 eV per atom and volumes by 1.6% on average. Its competing phases and elements may have used any of our builds. Put on one zero, their energies agreed within 0.13 meV per atom in nine of ten, but about one magnetic run in fifty ended in another state."}, "notes": ["A learned potential took the relaxation's first steps, and DFT finished it. No distortion of lower symmetry was looked for, except any that an order of spins or orbitals brings, so the crystal may be unstable against one.", "The hull is built from a list of measured and predicted phases of these elements, in the same method. Most of those were relaxed by a learned potential and then loosely by DFT, which in a few left the potential's cell as it was.", "A label such as S1 counts that element's sites, in the structure's order.", "The formation energy is relative to bcc Ba, α-rhombohedral B and orthorhombic S₈.", "Our list of phases has no other structure of this formula, so none was compared.", "The gap in r²SCAN is typically 20 to 30% too narrow, by our tests."], "values": {"formation_energy_eV_per_atom": -0.902, "energy_above_hull_meV_per_atom": 0, "cohesive_energy_eV_per_atom": 4.47, "band_gap_eV": 2.75, "gap_is_direct": false, "least_direct_gap_eV": 2.84, "density_g_per_cm3": 3.01, "volume_Å3_per_atom": 21.51, "magnetic_order": "none", "dimensions_of_bonding": 3, "is_polar": false, "nearest_neighbours_Å": {"B–S": 1.92, "Ba–S": 3.28}, "neighbours": {"Ba": "12 S at 3.28 to 3.68 Å", "B": "4 S (2 at 1.92 and 2 at 1.93 Å)", "S1": "2 B at 1.93 Å (79° apart) and 2 Ba at 3.28 and 3.68 Å", "S2": "1 B at 1.92 Å, 1 S at 2.10 Å (B–S–S 100°) and 2 Ba at 3.33 and 3.48 Å"}, "shortest_distances_of_other_pairs_Å": {"Ba–B": 3.86}, "lowest_mixture_of_other_formulas": [{"formula": "BaB2S4", "space_group": "Cc", "share_of_atoms": 0.778, "formation_energy_eV_per_atom": -1.154, "structure_is_from": "the Materials Project"}, {"formula": "S", "share_of_atoms": 0.222}], "energy_above_that_mixture_meV_per_atom": -4}, "structure": {"cell": {"a": 10.687, "b": 7.316, "c": 9.906}, "sites": [["Ba", "4a", 0, 0, 0], ["B", "8d", 0.3857, 0, 0], ["S", "8f", 0, 0.091, 0.3649], ["S", "16g", 0.2115, 0.1872, 0.5855]], "relaxed_in": "r²SCAN", "before_relaxation": {"source": "a guess, made by putting other elements into another crystal's structure, and relaxing or resizing it with learned potentials", "space_group": "Cmce", "cell": {"a": 10.725, "b": 7.277, "c": 10.016}, "sites": [["Ba", "4a", 0, 0, 0], ["B", "8d", 0.386, 0, 0], ["S", "8f", 0, 0.0882, 0.3652], ["S", "16g", 0.2101, 0.1881, 0.5846]]}}, "notes_on_the_results": {"notes": ["Through its 12 S, Ba shares edges with 4 Ba and 6 B, and corners with 4 Ba and 4 B. Through its 4 S, B shares edges with 3 Ba and 1 B, and corners with 2 Ba.", "The strongest bonds, judged by their lengths, form a three-dimensional network, which would be layers without the Ba–S bonds of 3.68 Å or more.", "The relaxed crystal is itself among the listed phases, one built by analogy with a form of BaB₂Se₆.", "No moments survive from a start with parallel spins.", "The band gap is indirect, from the zone-boundary point k = (1, 0, 0) to Γ. The least direct gap lies at the zone-boundary point k = (1, 0, 0). Here k is in the reciprocal axes of the conventional cell."]}, "run_times": {"relaxation_and_ground_state": ["The learned potential PET-MAD, first guess at the structure, which DFT may not use (18 atoms): 13 s on 4 vCPUs (AMD EPYC).", "r²SCAN single point (18 atoms, 32 k-points, spin-polarised): 14 s on 4 vCPUs (AMD EPYC).", "r²SCAN relaxation, 2 runs (18 atoms): 8 s (32 k-points, 8 steps) and 8 s (96 k-points, 2 steps) on 16 vCPUs (AMD EPYC).", "r²SCAN single point with band energies (18 atoms, 32 k-points, bands at 54 k-points): 9 s on 16 vCPUs (AMD EPYC).", "r²SCAN single point with band energies (18 atoms, 32 k-points, bands at 8 k-points): 13 s on 4 vCPUs (AMD EPYC).", "Together these used 9.3 vCPU-minutes."]}}